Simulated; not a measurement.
{"formula": "SrAg6O4", "space_group": "Pnna", "property": "phonon spectrum", "method": {"name": "harmonic phonons by finite displacements in r²SCAN", "program": "The DFT code for the forces and phonopy 4.13 for the interpolation, with our own scripts for the force constants and sums", "known_error": "In our tests of r²SCAN on insulators without moments, the highest optical frequency at Γ, without any longitudinal shift, was typically 1.3% from the measured one (91 crystals) and the entropy at 298 K 1.2% (62), with nine in ten within about 6 and 4%, but one soft polar mode was 30% too low."}, "notes": ["The force constants are from frozen waves at 8 distinct wavevectors, on a superlattice that is at least 12 Å across.", "The LO–TO splitting is from Born charges and ε∞ found by perturbation theory with r²SCAN.", "The sums over the modes are given whether or not the crystal survives to each temperature, and leave out anharmonicity and thermal expansion.", "An instability between the calculated wavevectors could be missed, as could a weak one to a uniform strain.", "The Debye temperature is that of a Debye spectrum with the same mean frequency, and can lie far from the usual one, which rests on the sound waves.", "The dispersion's lines are in the reciprocal axes of the conventional cell, and run from Γ up to the wave that doubles the primitive cell. A point with * is interpolated, which is least sure for the lowest branches, and can make a real mode imaginary. At ζ = 0 the longitudinal modes have their shift for that direction. Only the lowest and the highest modes are listed, and … stands for the rest.", "Wavevectors q are in the reciprocal axes of the conventional cell.", "The remaining notes are on the crystal's structure and ground state.", "r²SCAN puts Cu's and Ag's filled d levels too high, so such a compound's gap is typically 0.8 to 1.5 eV too narrow, and can close."], "values": {"has_imaginary_modes": false, "highest_frequency_cm-1": 536, "optical_frequencies_at_gamma_cm-1": [20, 30, 36, 37, 38, 39, 42, 43, 44, 48, 48, 48, 49, 54, 55, 56, 56, 57, 58, 58, 59, 59, 62, 62, 64, 64, 68, 68, 70, 70, 70, 71, 72, 73, 73, 75, 75, 77, 79, 79, 80, 81, 84, 84, 86, 86, 90, 90, 93, 94, 95, 96, 100, 101, 103, 103, 103, 103, 107, 109, 112, 118, 118, 122, 122, 126, 132, 133, 139, 139, 141, 144, 144, 145, 148, 155, 160, 166, 168, 169, 172, 227, 232, 236, 237, 238, 245, 251, 252, 335, 350, 352, 356, 357, 358, 367, 374, 380, 388, 392, 395, 421, 421, 424, 426, 435, 435, 435, 438, 442, 445, 447, 450, 452, 454, 455, 455, 456, 464, 469, 474, 490, 491, 493, 495, 497, 501, 524, 536], "frequencies_at_zone_boundary_cm-1": {"q = (0, 1/2, 0)": [15, 15, 20, 20, 36, 36, 38, 38, 42, 42, 44, 44, 47, 47, 48, 48, 52, 52, 54, 54, 59, 59, 59, 59, 62, 62, 63, 63, 66, 66, 67, 67, 69, 69, 71, 71, 72, 72, 75, 75, 81, 81, 82, 82, 83, 83, 86, 86, 88, 88, 88, 88, 92, 92, 96, 96, 97, 97, 106, 106, 110, 110, 112, 112, 115, 115, 123, 123, 128, 128, 138, 138, 140, 140, 144, 144, 146, 146, 157, 157, 172, 172, 174, 174, 230, 230, 234, 234, 248, 248, 249, 249, 342, 342, 354, 354, 358, 358, 371, 371, 389, 389, 390, 390, 422, 422, 426, 426, 432, 432, 440, 440, 448, 448, 450, 450, 453, 453, 454, 454, 456, 456, 473, 473, 492, 492, 494, 494, 515, 515, 534, 534], "q = (0, 0, 1/2)": [24, 24, 28, 28, 35, 35, 36, 36, 40, 40, 46, 46, 47, 47, 49, 49, 54, 54, 56, 56, 57, 57, 58, 58, 63, 63, 64, 64, 65, 65, 67, 67, 68, 68, 74, 74, 74, 74, 76, 76, 77, 77, 80, 80, 84, 84, 86, 86, 89, 89, 89, 89, 91, 91, 98, 98, 100, 100, 105, 105, 106, 106, 112, 112, 117, 117, 120, 120, 133, 133, 136, 136, 138, 138, 142, 142, 147, 147, 159, 159, 163, 163, 176, 176, 226, 226, 241, 241, 245, 245, 253, 253, 340, 340, 363, 363, 363, 363, 367, 367, 376, 376, 400, 400, 423, 423, 431, 431, 432, 432, 440, 440, 444, 444, 447, 447, 450, 450, 454, 454, 459, 459, 472, 472, 491, 491, 497, 497, 514, 514, 529, 529], "q = (0, 1/2, 1/2)": [27, 27, 29, 29, 29, 29, 36, 36, 40, 40, 44, 44, 48, 48, 51, 51, 54, 54, 54, 54, 57, 57, 61, 61, 63, 63, 65, 65, 65, 65, 67, 67, 70, 70, 71, 71, 72, 72, 75, 75, 75, 75, 80, 80, 83, 83, 87, 87, 89, 89, 90, 90, 93, 93, 97, 97, 101, 101, 106, 106, 106, 106, 112, 112, 119, 119, 120, 120, 131, 131, 135, 135, 136, 136, 144, 144, 145, 145, 159, 159, 167, 167, 174, 174, 227, 227, 238, 238, 243, 243, 253, 253, 340, 340, 362, 362, 366, 366, 368, 368, 376, 376, 399, 399, 424, 424, 430, 430, 434, 434, 438, 438, 441, 441, 448, 448, 448, 448, 456, 456, 465, 465, 469, 469, 490, 490, 498, 498, 513, 513, 528, 528], "q = (1/2, 0, 1/2)": [30, 30, 35, 35, 36, 36, 38, 38, 44, 44, 44, 44, 45, 45, 46, 46, 51, 51, 54, 54, 56, 56, 56, 56, 59, 59, 63, 63, 68, 68, 68, 68, 69, 69, 71, 71, 73, 73, 75, 75, 77, 77, 78, 78, 83, 83, 85, 85, 89, 89, 92, 92, 96, 96, 97, 97, 100, 100, 102, 102, 103, 103, 109, 109, 116, 116, 123, 123, 132, 132, 137, 137, 139, 139, 146, 146, 148, 148, 154, 154, 163, 163, 167, 167, 236, 236, 236, 236, 248, 248, 258, 258, 342, 342, 345, 345, 363, 363, 374, 374, 383, 383, 396, 396, 426, 426, 431, 431, 434, 434, 435, 435, 444, 444, 447, 447, 449, 449, 455, 455, 458, 458, 459, 459, 498, 498, 501, 501, 512, 512, 517, 517], "q = (1/2, 0, 0)": [30, 30, 33, 33, 39, 39, 41, 41, 44, 44, 47, 47, 51, 51, 52, 52, 53, 53, 54, 54, 58, 58, 60, 60, 61, 61, 63, 63, 66, 66, 67, 67, 70, 70, 72, 72, 73, 73, 74, 74, 78, 78, 79, 79, 81, 81, 85, 85, 86, 86, 87, 87, 87, 87, 91, 91, 98, 98, 101, 101, 110, 110, 113, 113, 122, 122, 123, 123, 131, 131, 134, 134, 137, 137, 147, 147, 147, 147, 155, 155, 163, 163, 170, 170, 237, 237, 238, 238, 245, 245, 254, 254, 339, 339, 348, 348, 363, 363, 376, 376, 384, 384, 387, 387, 427, 427, 430, 430, 433, 433, 438, 438, 441, 441, 442, 442, 450, 450, 456, 456, 462, 462, 468, 468, 492, 492, 496, 496, 514, 514, 517, 517], "q = (1/2, 1/2, 1/2)": [33, 33, 35, 35, 36, 36, 38, 38, 41, 41, 42, 42, 46, 46, 50, 50, 53, 53, 53, 53, 57, 57, 57, 57, 57, 57, 60, 60, 64, 64, 67, 67, 68, 68, 72, 72, 74, 74, 75, 75, 81, 81, 82, 82, 82, 82, 89, 89, 89, 89, 90, 90, 93, 93, 99, 99, 101, 101, 102, 102, 107, 107, 108, 108, 111, 111, 121, 121, 136, 136, 137, 137, 139, 139, 142, 142, 153, 153, 153, 153, 164, 164, 166, 166, 233, 233, 238, 238, 248, 248, 257, 257, 341, 341, 345, 345, 364, 364, 377, 377, 382, 382, 395, 395, 420, 420, 430, 430, 434, 434, 439, 439, 445, 445, 446, 446, 450, 450, 452, 452, 455, 455, 474, 474, 488, 488, 503, 503, 503, 503, 524, 524], "q = (1/2, 1/2, 0)": [33, 33, 33, 33, 40, 40, 40, 40, 46, 46, 46, 46, 50, 50, 50, 50, 54, 54, 54, 54, 60, 60, 60, 60, 62, 62, 62, 62, 68, 68, 68, 68, 70, 70, 70, 70, 73, 73, 73, 73, 78, 78, 78, 78, 81, 81, 81, 81, 85, 85, 85, 85, 94, 94, 94, 94, 97, 97, 97, 97, 113, 113, 113, 113, 122, 122, 122, 122, 130, 130, 130, 130, 139, 139, 139, 139, 157, 157, 157, 157, 165, 165, 165, 165, 236, 236, 236, 236, 251, 251, 251, 251, 343, 343, 343, 343, 370, 370, 370, 370, 386, 386, 386, 386, 428, 428, 428, 428, 436, 436, 436, 436, 443, 443, 443, 443, 453, 453, 453, 453, 462, 462, 462, 462, 497, 497, 497, 497, 515, 515, 515, 515]}, "dispersion_cm-1": {"(ζ, 0, 0)": {"ζ = 0": [0, 0, 0, 20, 30, 36, 37, 39, 42, 42, 43, 45, 48, 48, 49, 49, 54, "…", 495, 497, 501, 524, 536], "ζ = 1/4*": [16, 18, 34, 35, 36, 37, 38, 38, 40, 43, 45, 48, 49, 50, 50, 52, 52, "…", 495, 504, 504, 522, 530], "ζ = 1/2": [30, 30, 33, 33, 39, 39, 41, 41, 44, 44, 47, 47, 51, 51, 52, 52, 53, 53, 55, 55, 58, 58, 60, 60, 61, 61, 63, 63, 66, 66, "…", 468, 468, 492, 492, 496, 496, 514, 514, 517, 517]}, "(0, ζ, 0)": {"ζ = 0": [0, 0, 0, 24, 30, 36, 37, 38, 40, 42, 43, 45, 48, 48, 48, 49, 54, "…", 497, 501, 524, 531, 536], "ζ = 1/4*": [8, 10, 21, 23, 28, 36, 37, 39, 40, 43, 44, 46, 46, 49, 49, "…", 496, 506, 522, 532, 535], "ζ = 1/2": [15, 15, 20, 20, 36, 36, 38, 38, 42, 42, 44, 44, 47, 47, 48, 48, 52, 52, 54, 54, 59, 59, 59, 59, 62, 62, 63, 63, 66, 66, "…", 473, 473, 492, 492, 494, 494, 515, 515, 534, 534]}, "(0, 0, ζ)": {"ζ = 0": [0, 0, 0, 20, 30, 36, 37, 38, 39, 42, 43, 45, 48, 48, 48, 49, 54, "…", 495, 497, 524, 527, 536], "ζ = 1/4*": [14, 14, 25, 30, 31, 35, 36, 38, 40, 42, 43, 44, 44, 46, 48, "…", 497, 500, 522, 527, 533], "ζ = 1/2": [24, 24, 28, 28, 35, 35, 37, 37, 40, 40, 46, 46, 47, 47, 49, 49, 54, 54, 56, 56, 57, 57, 58, 58, 63, 63, 64, 64, 65, 65, "…", 472, 472, 491, 491, 497, 497, 513, 513, 529, 529]}}, "density_of_states": {"bin_width_cm-1": 40, "percent_of_modes": [6, 27, 18, 10, 3, 3, 3, 0, 3, 6, 6, 9, 5, 1]}, "mean_frequency_cm-1": 201, "mean_frequency_by_element_cm-1": {"Ag": 100, "Sr": 133, "O": 370}, "debye_temperature_of_the_mean_frequency_K": 386, "widest_gap_cm-1": 73, "branch_groups": [{"branches": 84, "range_cm-1": [0, 181], "kinetic_energy_percent": {"Ag": 81, "Sr": 14}}, {"branches": 8, "range_cm-1": [226, 262], "kinetic_energy_percent": {"O": 89}}, {"branches": 12, "range_cm-1": [335, 400], "kinetic_energy_percent": {"O": 96}}, {"branches": 20, "range_cm-1": [420, 478], "kinetic_energy_percent": {"O": 89, "Ag": 10}}, {"branches": 8, "range_cm-1": [488, 536], "kinetic_energy_percent": {"O": 85, "Ag": 15}}], "zero_point_energy_meV_per_atom": 37.4, "vibrational_free_energy_meV_per_atom": {"50 K": 36, "100 K": 30, "200 K": 7, "298 K": -25, "600 K": -167, "1000 K": -413}, "vibrational_entropy_J_per_K_mol_atoms": {"50 K": 6.9, "100 K": 15.6, "200 K": 27.8, "298 K": 36.2, "600 K": 52.6, "1000 K": 65.1}, "isochoric_heat_capacity_J_per_K_mol_atoms": {"50 K": 9.9, "100 K": 15.0, "200 K": 20.0, "298 K": 22.3, "600 K": 24.2, "1000 K": 24.7}, "isochoric_specific_heat_at_298_K_J_per_g_K": 0.307, "mean_on_site_force_constant_N_per_m": {"Ag": 116, "Sr": 107, "O": 143}, "rms_displacement_along_one_axis_at_298_K_Å": {"Ag": 0.138, "Sr": 0.106, "O": 0.129}, "rms_displacement_along_one_axis_at_0_K_Å": {"Ag": 0.048, "Sr": 0.042, "O": 0.063}, "rms_displacement_by_axis_at_298_K_Å": {"Ag": {"a": 0.142, "b": 0.138, "c": 0.135}, "Sr": {"a": 0.104, "b": 0.101, "c": 0.112}, "O": {"a": 0.134, "b": 0.125, "c": 0.127}}}, "structure": {"cell": {"a": 6.497, "b": 12.459, "c": 8.937}, "sites": [["Ag", "4a", 0, 0, 0], ["Ag", "4d", 0.0933, 0.25, 0.25], ["Ag", "8e", 0.076, 0.739, 0.4604], ["Ag", "8e", 0.2076, 0.1212, 0.7355], ["Sr", "4c", 0.25, 0, 0.382], ["O", "8e", 0.0457, 0.6199, 0.917], ["O", "8e", 0.0923, 0.6033, 0.3268]], "relaxed_in": "r²SCAN", "starting_structure": "a measured one from the Crystallography Open Database"}, "ground_state": {"method": "r²SCAN", "program": "dft", "energy_above_hull_meV_per_atom": 2, "magnetic_order": "none"}, "notes_on_the_results": {"notes": ["The optical frequencies at Γ are without the shift of the longitudinal modes, which takes none above the highest.", "The zone's boundary is listed only where a wave doubles the cell. The softest mode there has 80% of its kinetic energy on Ag and 10% on Sr, and moves the atoms mostly along a. Ag moves furthest."]}, "run_times": {"this_property": ["r²SCAN single point, 160 runs: from 26 s (44 atoms, 32 k-points) to 5.2 min (88 atoms, 16 k-points) on 16 vCPUs, summing to 5.2 h.", "r²SCAN DFPT permittivity and Born charges with their ground state (44 atoms, 36 k-points, further k-points of its own for the field's response): 4.9 min on 16 vCPUs (AMD EPYC).", "phonopy, phonon spectrum and thermal properties from given force constants (44 atoms): 9 s on 4 vCPUs (AMD EPYC).", "phonopy, phonon density of states from given force constants (44 atoms): 3 s on 4 vCPUs (AMD EPYC).", "phonopy, phonon dispersion from given force constants (44 atoms): 4 s on 4 vCPUs (AMD EPYC).", "Together these used 85 vCPU-hours."]}}